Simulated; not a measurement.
{"material": "amorphous SiO₂/largely crystalline HfO₂ with an oxide layer of 75% Tm and 25% Po", "family": "dipole layers between amorphous silica and largely crystalline hafnia", "design": {"dopant": "Po", "codopant": "Tm", "share": 75}, "added_cations_1e14_per_cm2": {"Po": 1.81, "Tm": 5.44}, "method": "Learned potentials made this structure. NEP89 quenched the two films, and PET-MAD relaxed them, and then, with every mass set to 25 u, melted the middle of the stack at 5000 K, held it at 3200 K for 4.5 ps, cooled it to 1400 K in 9 ps and then to 100 K, and relaxed it. r²SCAN in our DFT code at 500 eV (PAW, Γ point, dipole correction) then relaxed it for up to 12 steps, towards 0.12 eV/Å. Atoms tagged 0 stayed where the potentials put them, and those tagged 2 moved as one body. The undoped stacks' and crystalline oxides' values were calculated beforehand in our DFT code, with the same PAW files. A threshold shift is the vacuum step of a blank, which is the same stack with a layer of HfO₂, less this stack's. The learned potential is poor for open 4f shells, so it melted Lu in place of Tm, and only the DFT relaxation tells the two apart. There Tm is trivalent, with its 4f electrons held in the core, so their levels are left out of the gap.", "check_against_measurements": "This method missed its check: for six elements, differences between mean shifts were 0.32 V off, where 0.25 was allowed and predicting no change gives 0.44. That supports a large change's direction, and not its size. The other quantities are unchecked. No measured shift was compared for Po. No measured shift was compared for Tm.", "limits": "There is no silicon channel, gate metal or fixed charge, and the layer was put at the interface by hand. The potentials have no explicit long-range electrostatics. PET-MAD's energies favour large dipoles more than r²SCAN's do, so it probably exaggerates differences between layers. The slab's free faces can set its gap. The melt's height is fixed by an assumed volume for each oxide, which the added thickness mostly repeats.", "note": "This is one small glass. Its step scatters from glass to glass by 0.6 to 1.2 V, depending on the layer, so only the mean of many is a prediction. A state's shares are as our DFT code divides it among the atoms, and another division would give other shares.", "caution": "Some of these results are doubtful; see the notes after them.", "zero_of_the_shifts": "The blank only adds HfO₂ to HfO₂, which should shift nothing, yet its vacuum step lies 0.26 ± 0.05 V from that of the stack with no layer, for an unknown cause. So the zero of these shifts is unsure by about that much, and those from the blank were mostly more negative than the measured ones.", "threshold_shift_of_all_cells_V": {"mean": -0.529, "standard_error": 0.073, "cells": 125, "mean_from_the_stack_with_no_layer": -0.262}, "r2SCAN": {"vacuum_step_hafnia_less_silica_eV": -2.191, "slab_gap_eV": 2.162, "highest_filled_state_shares": {"Si": 0.03, "O": 0.95, "Hf": 0.0, "Po": 0.0, "Tm": 0.02}, "lowest_empty_state_shares": {"Si": 0.0, "O": 0.48, "Hf": 0.06, "Po": 0.45, "Tm": 0.01}, "threshold_shift_V": -0.211, "largest_force_left_eV_per_angstrom": 0.151, "dopants": {"Po": {"effective_coordination_number": 4.34, "oxygen_bond_angstrom": 2.189, "share_of_its_oxygens_on_Si": 0.4, "share_of_its_oxygens_on_Hf": 0.7}, "Tm": {"effective_coordination_number": 4.79, "oxygen_bond_angstrom": 2.183, "share_of_its_oxygens_on_Si": 0.52, "share_of_its_oxygens_on_Hf": 0.56}}, "Si_O_Si_bridges": 39, "oxygens_on_one_Si": 18, "O_O_bonds": 0}, "structure_from_the_learned_potentials": {"cell_angstrom": [10.5, 10.5, 29.0], "elements": "Si O O O O O Si Si Si O O Si O O O O Si O Si O O Si Si O O O Si O O Si O O Si Si O Si O Si O O Si Si Si O O O O O Si O O O O O O O O O Si O O O Si O Si O Si O O O Si O Hf Hf Hf O O O O O O O O O O O O Hf Hf Hf O O Hf Hf Hf O Hf Hf O Hf Hf O O O O O Hf O O O Hf Hf O Hf O O O Hf O Hf O O O O O O O O Hf O O O O O O Hf Hf Hf O Hf O O O O Po O O O Tm O Tm O Po O Tm Tm O O O Tm O O O Tm O", "tags": "111000101110100101011000000101000111100011001001010100101011011010010101222211222112211111121122212121211122111121112212211112222212212122211122111111111111111111111", "positions_angstrom": [[8.899, 6.118, 11.134], [8.921, 5.186, 9.766], [5.04, 0.613, 10.108], [1.648, 9.165, 5.499], [3.771, 7.743, 5.121], [7.476, 1.032, 5.762], [10.435, 4.444, 16.869], [8.667, 5.42, 8.175], [9.518, 4.858, 13.662], [1.113, 3.807, 15.851], [5.86, 2.996, 11.077], [5.131, 8.196, 5.908], [0.833, 0.815, 12.865], [7.151, 5.95, 8.055], [3.136, 3.356, 7.064], [1.381, 8.269, 17.794], [9.757, 3.975, 6.153], [8.826, 4.843, 12.17], [4.71, 3.02, 7.036], [3.265, 2.343, 10.516], [1.92, 4.219, 9.342], [0.182, 9.459, 6.115], [2.316, 7.725, 5.818], [6.136, 0.165, 7.784], [9.752, 8.157, 5.778], [8.655, 4.036, 7.342], [6.038, 0.501, 6.225], [3.034, 9.317, 11.765], [9.465, 2.635, 5.348], [2.134, 3.452, 10.817], [4.958, 1.707, 6.098], [1.26, 6.576, 5.398], [10.224, 6.617, 5.963], [3.534, 7.887, 11.325], [2.71, 1.674, 14.551], [4.825, 2.223, 10.118], [8.641, 5.866, 14.541], [5.891, 5.716, 7.066], [1.317, 1.88, 8.366], [0.708, 3.971, 6.87], [6.398, 0.088, 9.378], [5.644, 4.806, 15.09], [0.189, 0.71, 8.525], [9.818, 6.382, 7.534], [6.911, 9.303, 12.53], [0.458, 9.828, 7.691], [9.933, 0.17, 5.399], [7.572, 1.107, 9.717], [9.016, 1.282, 6.116], [0.672, 2.782, 11.102], [6.062, 6.858, 5.892], [0.054, 0.452, 10.132], [9.345, 1.273, 7.736], [4.539, 5.926, 7.958], [3.384, 7.546, 9.758], [2.402, 7.455, 7.428], [7.634, 7.067, 11.202], [9.585, 5.311, 5.225], [10.492, 1.356, 11.53], [2.581, 4.215, 12.144], [4.741, 8.423, 7.479], [5.094, 7.595, 11.66], [0.875, 7.004, 12.63], [5.104, 2.772, 8.581], [6.547, 8.309, 11.343], [5.697, 9.625, 5.402], [1.774, 3.389, 7.935], [10.286, 6.939, 11.421], [5.662, 4.224, 6.467], [4.952, 5.934, 14.166], [3.788, 7.325, 8.234], [6.58, 9.04, 9.888], [4.401, 4.556, 23.439], [7.901, 9.809, 23.457], [6.151, 1.892, 22.342], [7.901, 0.777, 22.065], [4.223, 4.008, 15.495], [0.212, 0.837, 17.324], [6.153, 8.515, 23.826], [4.402, 3.304, 21.854], [7.905, 8.558, 21.872], [2.563, 1.674, 17.292], [4.764, 7.432, 17.905], [6.149, 5.704, 23.872], [6.148, 0.458, 23.878], [6.033, 1.859, 20.217], [6.099, 7.116, 20.166], [2.235, 10.227, 17.569], [4.448, 3.05, 19.736], [4.098, 2.113, 16.068], [6.785, 8.116, 15.407], [4.401, 0.776, 22.057], [8.189, 6.952, 16.155], [0.95, 7.763, 15.846], [4.4, 9.811, 23.454], [0.901, 0.778, 22.058], [0.901, 4.558, 23.444], [5.975, 5.863, 18.491], [4.403, 8.556, 21.87], [7.872, 8.432, 19.6], [7.9, 4.556, 23.442], [7.176, 4.243, 19.103], [2.651, 0.461, 23.875], [9.644, 3.302, 14.098], [1.526, 10.346, 19.445], [2.656, 7.682, 20.192], [2.653, 7.146, 22.351], [9.648, 3.264, 23.818], [8.981, 3.776, 16.6], [0.23, 4.037, 18.438], [4.477, 8.462, 19.654], [8.995, 10.306, 17.158], [9.654, 8.517, 23.828], [6.112, 0.603, 18.598], [4.19, 10.039, 18.3], [0.539, 5.597, 13.509], [7.902, 6.032, 22.059], [9.65, 1.895, 22.346], [6.164, 9.653, 20.043], [9.652, 7.148, 22.352], [2.653, 5.705, 23.872], [7.736, 1.484, 17.642], [9.515, 2.246, 20.147], [7.248, 9.503, 17.849], [2.729, 2.232, 20.177], [2.652, 3.265, 23.81], [0.896, 3.304, 21.86], [9.652, 0.46, 23.879], [2.651, 1.894, 22.34], [7.9, 3.305, 21.857], [1.757, 9.655, 15.673], [9.651, 5.705, 23.872], [0.903, 6.029, 22.058], [9.628, 7.309, 20.254], [0.901, 8.555, 21.87], [7.712, 2.403, 15.814], [0.901, 9.811, 23.453], [6.152, 7.147, 22.35], [6.15, 3.263, 23.811], [0.759, 8.492, 19.741], [6.233, 5.627, 16.405], [6.716, 3.73, 14.641], [4.402, 6.03, 22.054], [2.651, 8.517, 23.824], [0.619, 1.897, 14.899], [8.518, 0.676, 15.249], [4.998, 2.246, 17.91], [5.851, 1.313, 15.523], [6.52, 9.95, 14.408], [9.001, 1.659, 11.987], [0.912, 1.988, 19.117], [0.818, 8.206, 13.698], [8.943, 4.219, 20.007], [9.46, 8.536, 16.156], [2.542, 9.993, 13.622], [4.665, 7.589, 15.68], [4.425, 9.425, 14.639], [7.827, 6.897, 18.171], [2.617, 6.779, 15.375], [2.877, 5.118, 13.968], [10.352, 6.058, 16.614], [9.495, 9.554, 19.077], [2.466, 6.849, 12.192], [7.87, 2.818, 10.74], [4.403, 4.858, 19.077]]}, "structure_after_r2SCAN": {"cell_angstrom": [10.5, 10.5, 29.0], "elements": "Si O O O O O Si Si Si O O Si O O O O Si O Si O O Si Si O O O Si O O Si O O Si Si O Si O Si O O Si Si Si O O O O O Si O O O O O O O O O Si O O O Si O Si O Si O O O Si O Hf Hf Hf O O O O O O O O O O O O Hf Hf Hf O O Hf Hf Hf O Hf Hf O Hf Hf O O O O O Hf O O O Hf Hf O Hf O O O Hf O Hf O O O O O O O O Hf O O O O O O Hf Hf Hf O Hf O O O O Po O O O Tm O Tm O Po O Tm Tm O O O Tm O O O Tm O", "tags": "111000101110100101011000000101000111100011001001010100101011011010010101222211222112211111121122212121211122111121112212211112222212212122211122111111111111111111111", "positions_angstrom": [[9.059, 6.159, 11.061], [8.977, 5.177, 9.743], [5.109, 0.622, 10.124], [1.648, 9.165, 5.499], [3.771, 7.743, 5.121], [7.476, 1.032, 5.762], [10.659, 4.716, 16.708], [8.667, 5.42, 8.175], [9.652, 4.981, 13.603], [1.292, 4.019, 15.689], [5.874, 2.997, 11.097], [5.131, 8.196, 5.908], [0.922, 0.846, 12.803], [7.151, 5.95, 8.055], [3.136, 3.356, 7.064], [1.64, 8.51, 17.54], [9.757, 3.975, 6.153], [8.98, 4.911, 12.118], [4.71, 3.02, 7.036], [3.287, 2.326, 10.526], [1.945, 4.224, 9.331], [0.182, 9.459, 6.115], [2.316, 7.725, 5.818], [6.136, 0.165, 7.784], [9.752, 8.157, 5.778], [8.655, 4.036, 7.342], [6.038, 0.501, 6.225], [3.305, 9.344, 11.695], [9.465, 2.635, 5.348], [2.161, 3.458, 10.794], [4.958, 1.707, 6.098], [1.26, 6.576, 5.398], [10.224, 6.617, 5.963], [3.706, 7.881, 11.274], [2.948, 1.88, 14.31], [4.85, 2.227, 10.116], [8.816, 6.094, 14.391], [5.891, 5.716, 7.066], [1.317, 1.88, 8.366], [0.708, 3.971, 6.87], [6.458, 0.127, 9.354], [5.832, 5.026, 14.874], [0.189, 0.71, 8.525], [9.818, 6.382, 7.534], [7.01, 9.372, 12.382], [0.458, 9.828, 7.691], [9.933, 0.17, 5.399], [7.604, 1.177, 9.701], [9.016, 1.282, 6.116], [0.688, 2.814, 11.086], [6.062, 6.858, 5.892], [0.051, 0.468, 10.136], [9.345, 1.273, 7.736], [4.539, 5.926, 7.958], [3.378, 7.518, 9.752], [2.402, 7.455, 7.428], [7.825, 7.138, 11.129], [9.585, 5.311, 5.225], [10.521, 1.382, 11.528], [2.623, 4.261, 12.091], [4.741, 8.423, 7.479], [5.274, 7.556, 11.505], [1.024, 7.07, 12.51], [5.104, 2.772, 8.581], [6.696, 8.333, 11.223], [5.697, 9.625, 5.402], [1.774, 3.389, 7.935], [10.471, 6.954, 11.276], [5.662, 4.224, 6.467], [5.079, 6.125, 13.978], [3.788, 7.325, 8.234], [6.713, 9.07, 9.782], [4.641, 4.814, 23.162], [8.142, 10.067, 23.18], [6.391, 2.15, 22.066], [8.141, 1.035, 21.788], [4.47, 4.15, 15.304], [0.365, 1.239, 17.016], [6.393, 8.773, 23.55], [4.642, 3.562, 21.578], [8.145, 8.816, 21.595], [2.76, 1.849, 16.954], [4.973, 7.681, 17.665], [6.389, 5.962, 23.595], [6.388, 0.716, 23.602], [6.276, 2.098, 19.953], [6.317, 7.361, 19.91], [2.537, 10.417, 17.323], [4.704, 3.314, 19.458], [4.395, 2.24, 15.762], [6.966, 8.347, 15.205], [4.641, 1.034, 21.78], [8.369, 7.206, 15.957], [1.116, 7.995, 15.612], [4.641, 10.069, 23.177], [1.141, 1.036, 21.781], [1.141, 4.816, 23.168], [6.15, 6.1, 18.244], [4.644, 8.814, 21.594], [8.107, 8.668, 19.337], [8.14, 4.814, 23.166], [7.245, 4.452, 18.934], [2.891, 0.719, 23.598], [9.687, 3.459, 14.166], [1.737, 10.613, 19.124], [2.895, 7.952, 19.928], [2.893, 7.404, 22.075], [9.888, 3.522, 23.541], [9.141, 4.121, 16.597], [0.528, 4.336, 18.264], [4.727, 8.717, 19.406], [9.192, 10.56, 16.92], [9.894, 8.775, 23.551], [6.366, 0.869, 18.343], [4.44, 10.268, 18.039], [0.68, 5.689, 13.422], [8.142, 6.29, 21.782], [9.89, 2.153, 22.07], [6.412, 9.902, 19.785], [9.893, 7.406, 22.076], [2.893, 5.963, 23.595], [7.969, 1.732, 17.376], [9.735, 2.479, 19.86], [7.469, 9.728, 17.589], [3.0, 2.466, 19.896], [2.892, 3.523, 23.533], [1.137, 3.562, 21.584], [9.892, 0.718, 23.602], [2.891, 2.152, 22.064], [8.141, 3.563, 21.58], [1.832, 9.978, 15.429], [9.891, 5.963, 23.596], [1.143, 6.287, 21.782], [9.875, 7.553, 19.978], [1.142, 8.813, 21.594], [8.058, 2.713, 15.524], [1.141, 10.069, 23.176], [6.392, 7.405, 22.074], [6.39, 3.521, 23.535], [0.995, 8.736, 19.468], [6.4, 5.859, 16.187], [6.958, 4.008, 14.418], [4.643, 6.288, 21.777], [2.891, 8.775, 23.548], [0.915, 1.988, 14.905], [8.832, 0.905, 15.038], [5.17, 2.431, 17.654], [6.198, 1.593, 15.256], [6.78, 10.2, 14.212], [9.034, 1.707, 12.009], [1.172, 2.278, 18.856], [0.926, 8.321, 13.512], [9.093, 4.404, 19.674], [9.647, 8.771, 15.953], [2.733, 10.232, 13.421], [4.848, 7.816, 15.46], [4.619, 9.769, 14.592], [8.044, 7.089, 17.968], [2.794, 7.022, 15.186], [2.986, 5.215, 13.887], [10.592, 6.32, 16.403], [9.731, 9.795, 18.813], [2.633, 6.891, 12.167], [7.906, 2.883, 10.737], [4.558, 5.116, 18.799]]}, "notes_on_the_results": {"known_limit": "Where our DFT code holds a lanthanide's 4f shell in the core, it uses pslibrary's PAW files with an added f projector. That projector was set by agreement with VASP, so a repeat in VASP isn't wholly independent. "}, "run_times": ["melt and quench of 2 cells with the learned potential PET-MAD, 64 runs (165 atoms): 2,279 to 7,648 s each on 4 vCPUs (AMD EPYC, Intel Xeon).", "r²SCAN relaxation in our DFT code, 127 runs (165 atoms): 363 to 1,879 s each on 16 vCPUs (AMD EPYC, Intel Xeon).", "HSE06 single point in our DFT code, 4 runs (165 atoms): 775 to 1,304 s each on 16 vCPUs (AMD EPYC, Intel Xeon)."]}